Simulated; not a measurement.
{"formula": "Ti6RuZn5", "space_group": "Cmmm", "property": "relaxed structure and formation energy", "method": {"name": "r²SCAN", "program": "dft", "known_error": "On alloys and other crystals with few anions or none in our tests, it missed measured formation enthalpies by 0.05 eV per atom and volumes by 1.5% on average. Its competing phases and elements may have used any of our builds. Put on one zero, their energies agreed within 0.13 meV per atom in nine of ten, but about one magnetic run in fifty ended in another state."}, "notes": ["A learned potential took the relaxation's first steps, and DFT finished it. No distortion of lower symmetry was looked for, except any that an order of spins or orbitals brings, so the crystal may be unstable against one.", "The hull is built from a list of measured and predicted phases of these elements, in the same method. Most of those were relaxed by a learned potential and then loosely by DFT, which in a few left the potential's cell as it was.", "In our tests the cohesive energies of 22 transition metals missed by 0.4 eV per atom on average, and a compound carries its elements' errors in proportion.", "A label such as Ti1 counts that element's sites, in the structure's order.", "The formation energy is relative to ω-Ti (lower in r²SCAN than its usual form), hcp Ru and hcp Zn.", "Our list of phases has no other structure of this formula, so none was compared."], "caution": "Some of these results are doubtful; see the notes after them.", "structure": {"cell": {"a": 4.402, "b": 13.168, "c": 6.238}, "sites": [["Ti", "4k", 0, 0, 0.2487], ["Ti", "8n", 0, 0.3363, 0.246], ["Ru", "2b", 0.5, 0, 0], ["Zn", "2c", 0.5, 0, 0.5], ["Zn", "4i", 0, 0.1659, 0], ["Zn", "4j", 0, 0.1704, 0.5]], "relaxed_in": "r²SCAN", "before_relaxation": {"source": "a calculated one from the Alexandria database", "space_group": "Cmmm", "cell": {"a": 4.433, "b": 13.269, "c": 6.277}, "sites": [["Ti", "4k", 0, 0, 0.2483], ["Ti", "8n", 0, 0.3369, 0.2459], ["Ru", "2b", 0.5, 0, 0], ["Zn", "2c", 0.5, 0, 0.5], ["Zn", "4i", 0, 0.1666, 0], ["Zn", "4j", 0, 0.1707, 0.5]]}}, "values": {"formation_energy_eV_per_atom": -0.317, "energy_above_hull_meV_per_atom": 42, "cohesive_energy_eV_per_atom": 3.8, "band_gap_eV": 0.0, "states_at_fermi_level_per_eV_per_atom": 0.21, "unenhanced_sommerfeld_coefficient_mJ_per_K2_per_mol_of_atoms": 0.5, "density_g_per_cm3": 6.57, "volume_Å3_per_atom": 15.07, "magnetic_order": "none", "dimensions_of_bonding": 3, "is_polar": false, "nearest_neighbours_Å": {"Ti–Ru": 2.65, "Ti–Zn": 2.68}, "neighbours": {"Ti1": "6 Zn (2 at 2.68, 2 at 2.70 and 2 at 2.74 Å), 2 Ru at 2.69 Å and 6 Ti (4 at 3.08, 1 at 3.10 and 1 at 3.14 Å)", "Ti2": "1 Ru at 2.65 Å, 7 Zn at 2.68 to 2.72 Å and 6 Ti at 3.07 to 3.17 Å", "Ru": "8 Ti (4 at 2.65 and 4 at 2.69 Å) and 6 Zn (4 at 3.10 and 2 at 3.12 Å)", "Zn1": "8 Ti (4 at 2.68 and 4 at 2.70 Å), 2 Ru at 3.12 Å and 4 Zn at 3.14 Å", "Zn2": "8 Ti (6 at 2.68 and 2 at 2.72 Å), 2 Ru at 3.10 Å and 4 Zn at 3.12 Å", "Zn3": "8 Ti (2 at 2.70, 4 at 2.71 and 2 at 2.74 Å) and 6 Zn (2 at 3.04, 2 at 3.12 and 2 at 3.14 Å)"}, "lowest_mixture_of_other_formulas": [{"formula": "TiZn", "space_group": "P4/mmm", "share_of_atoms": 0.833, "formation_energy_eV_per_atom": -0.263, "structure_is_by_analogy": true}, {"formula": "TiRu", "space_group": "Pm-3m", "share_of_atoms": 0.167, "formation_energy_eV_per_atom": -0.839, "structure_is_from": "the Materials Project"}], "energy_above_that_mixture_meV_per_atom": 42}, "notes_on_the_results": {"notes": ["The states at the Fermi level are averaged over about 0.1 eV. Its bands overlap so little that this average may be what gives it most of them, so they and the Sommerfeld coefficient are only rough.", "No lower state came from starting with parallel spins.", "It has no gap, as the valence and conduction bands overlap, by at least 0.15 eV."]}, "run_times": {"relaxation_and_ground_state": ["The learned potential PET-MAD, first guess at the structure, which DFT may not use (12 atoms): 17 s on 4 vCPUs (AMD EPYC).", "r²SCAN single point, 5 runs (12 atoms): from 13 s (200 k-points, light settings) to 27 s (480 k-points) on 4 vCPUs (AMD EPYC), summing to 1.8 min.", "r²SCAN relaxation (12 atoms, 192 k-points, 5 steps): 10 s on 16 vCPUs (AMD EPYC).", "r²SCAN single point with band energies, 3 runs (12 atoms, 270 k-points): from 8 s (bands at 204 k-points) to 34 s (bands at 675 k-points) on 16 vCPUs (AMD EPYC), summing to 52 s.", "r²SCAN single point with band energies (12 atoms, 270 k-points, bands at 30 k-points): 26 s on 4 vCPUs (AMD EPYC).", "Together these used 27 vCPU-minutes."]}}